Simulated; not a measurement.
{"formula": "Cu6Sn5", "space_group": "C2/c", "property": "core-level shift in X-ray photoemission", "of": {"line": "Sn 3d", "reference": "white tin, in space group 141"}, "method": {"name": "r²SCAN without spin–orbit coupling, with a core electron lifted to the Fermi level on one atom in a supercell of 66 atoms, and the valence electrons relaxed (ΔSCF). Our own script subtracts the reference crystal's result", "program": "VASP 6.6.1", "known_error": "In our tests on 43 lines of metals it missed the measured shifts by 0.3 eV on average, and Pd's and Pt's in intermetallics were about 0.6 too high."}, "notes": ["The sites of Sn are numbered as the structure lists them, and a value without a site is the mean over its atoms.", "A positive shift is a higher binding energy than the reference's. The initial-state part is from the level's depth in the ground state, and the screening part is positive where the hole is screened less well than in the reference. Satellites, vibrations and surfaces are left out.", "The level's depth is from the crystal's own cell, and the screening part from two runs of the supercell with the same settings, with the hole and without. There the hole's atom is a species of its own, and the others may have softer PAW files.", "The reference was calculated at its measured structure.", "The remaining notes are on the crystal's structure and ground state.", "r²SCAN puts grey tin, the reference for Sn, about 0.1 eV per atom too far below white tin, the metal (against the real difference in Mehl et al., arXiv:2010.07168). So a metal's formation energy can be about 0.1 eV too high for each Sn atom, as our fit to measured intermetallics also finds, with a wide scatter. That changes its energy above the hull only where elemental Sn is a competing phase."], "values": {"binding_energy_from_the_fermi_level_eV": 485.06, "binding_energy_shift_eV": 0.16, "initial_state_part_eV": 0.08, "screening_part_eV": 0.08, "binding_energy_from_the_fermi_level_by_site_eV": {"Sn1": 485.1, "Sn2": 485.11, "Sn3": 485.0}, "binding_energy_shift_by_site_eV": {"Sn1": 0.2, "Sn2": 0.21, "Sn3": 0.1}, "initial_state_part_by_site_eV": {"Sn1": 0.12, "Sn2": 0.12, "Sn3": 0.01}, "screening_part_by_site_eV": {"Sn1": 0.08, "Sn2": 0.08, "Sn3": 0.08}, "counted_from": "the Fermi level", "reference_counted_from": "the Fermi level"}, "structure": {"cell": {"a": 10.985, "b": 7.275, "c": 9.833, "beta": 98.59}, "sites": [["Cu", "4a", 0, 0, 0], ["Cu", "4e", 0, 0.1616, 0.25], ["Cu", "8f", 0.1014, 0.475, 0.2034], ["Cu", "8f", 0.1937, 0.0045, 0.8915], ["Sn", "4e", 0, 0.8012, 0.25], ["Sn", "8f", 0.1081, 0.3373, 0.4707], ["Sn", "8f", 0.2136, 0.1557, 0.143]], "relaxed_in": "r²SCAN", "starting_structure": "a measured one from the Crystallography Open Database"}, "ground_state": {"method": "r²SCAN", "program": "our DFT code", "energy_above_hull_meV_per_atom": 19, "magnetic_order": "none"}, "run_times": {"this_property": ["VASP, r²SCAN ground state with its core levels, 2 runs: 51 s (2 atoms, 4,320 k-points) and 22 min (22 atoms, 256 k-points) on 16 vCPUs (AMD EPYC).", "VASP, r²SCAN ΔSCF core-level binding energy from a ground state and a core-hole run, 4 runs: from 2.8 min (32 atoms, 3×3×3 k-mesh) to 29 min (66 atoms, 24 k-points) on 16 vCPUs, summing to 73 min.", "Together these used 26 vCPU-hours.", "Its runs, timed or not, include those on its reference."]}}